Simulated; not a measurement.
{"formula": "Ba3Pt4Ga4", "space_group": "Cmcm", "property": "electric field gradients and quadrupole couplings", "method": {"name": "r²SCAN", "program": "dft", "known_error": "These runs use's own PAW data, which differ from the ground state's."}, "notes": ["The gradients are for atoms at rest. Vzz is the tensor's principal value of largest size. A coupling is the size of eQVzz/h, for the isotope's tabulated quadrupole moment Q (Stone, IAEA, INDC(NDS)-0833, 2021). A site's number counts its element's sites in the structure's order.", "Spin–orbit coupling is left out, which can move the gradients at and beside Pt. In our tests it moved some heavy elements' by next to nothing, and Bi's in Bi₂Se₃ by over half."], "caution": "Some of these results are doubtful; see the notes after them.", "structure": {"cell": {"a": 10.563, "b": 8.142, "c": 12.231}, "sites": [["Ba", "4c", 0, -0.0159, 0.25], ["Ba", "8e", 0.226, 0, 0], ["Pt", "8f", 0, 0.3215, 0.5749], ["Pt", "8g", 0.191, 0.3073, 0.25], ["Ga", "8f", 0, 0.358, 0.1251], ["Ga", "8g", 0.1323, 0.61, 0.25]], "relaxed_in": "r²SCAN", "starting_structure": "a guess, made by putting other elements into another crystal's structure, and relaxing or resizing it with learned potentials"}, "values": {"sites": {"Ba1": {"Vzz_1e21_V_per_m2": -17.2, "asymmetry": 0.84, "isotope": "137Ba", "quadrupole_coupling_size_MHz": 97.9, "highest_NQR_line_MHz": 54.5}, "Ba2": {"Vzz_1e21_V_per_m2": -4.23, "asymmetry": 0.19, "isotope": "137Ba", "quadrupole_coupling_size_MHz": 24.1, "highest_NQR_line_MHz": 12.1}, "Pt1": {"Vzz_1e21_V_per_m2": -23.5, "asymmetry": 0.31, "Vzz_axis": "at 29° to its shortest bond (to Ga)"}, "Pt2": {"Vzz_1e21_V_per_m2": -26.0, "asymmetry": 0.38, "Vzz_axis": "towards a neighbouring Ga"}, "Ga1": {"Vzz_1e21_V_per_m2": -4.54, "asymmetry": 0.85, "isotope": "69Ga", "quadrupole_coupling_size_MHz": 18.8, "highest_NQR_line_MHz": 10.4}, "Ga2": {"Vzz_1e21_V_per_m2": -2.22, "asymmetry": 0.9, "isotope": "69Ga", "quadrupole_coupling_size_MHz": 9.16, "highest_NQR_line_MHz": 5.17}}}, "ground_state": {"method": "r²SCAN", "program": "dft", "energy_above_hull_meV_per_atom": 56, "magnetic_order": "none"}, "notes_on_the_results": {"notes": ["By Löwdin's projections in the DFT code, Pt1's d orbitals hold 9.09 electrons, and dxy + dx²−y² − (dxz + dyz)/2 − dz² is +0.14, with z along the axis of Vzz; Pt2's d orbitals hold 9.09 electrons, and dxy + dx²−y² − (dxz + dyz)/2 − dz² is +0.13, with z along the axis of Vzz. These counts move charge from anions to cations, so they compare only between sites with like neighbours, and to about 0.03 electron. A positive imbalance makes Vzz more positive, but uneven p orbitals, which aren't counted, often outweigh it.", "The gradient at Pt1 and Pt2 is what is left of large parts that cancel.", "At Ba1, Ba2, Ga1 and Ga2, a coarser mesh of k-points may change the gradient by up to a quarter, or by 0.04 × 10²¹ V/m² where it is small.", "We haven't compared a gradient at Pt1 and Pt2 with measurement, so the known error doesn't cover it.", "Where the asymmetry is near 1, Vzz's sign and axis say little."]}, "run_times": {"this_property": ["r²SCAN single point with electric field gradients (22 atoms, 400 k-points): 86 s on 16 vCPUs (Intel Xeon).", "r²SCAN single point with electric field gradients on a coarser k-mesh as a check (22 atoms, 180 k-points): 78 s on 4 vCPUs (Intel Xeon).", "r²SCAN single point (22 atoms, 180 k-points): 43 s on 16 vCPUs (Intel Xeon).", "Together these used 40 vCPU-minutes."]}}